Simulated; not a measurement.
{"formula": "NaRhO2", "space_group": "R-3m", "property": "effective masses", "method": {"name": "r²SCAN without spin–orbit coupling or phonons, as the bare bands' conductivity masses, averaged over each edge's carriers at 300 K", "program": "The DFT code and BoltzTraP2 26.3.1"}, "notes": ["A carrier's mass is the harmonic mean over directions.", "The distance to the next band is the least at one k-point, among the states within 0.1 eV of the edge.", "Coordinates of k are in the reciprocal axes of the conventional cell.", "The remaining notes are on the crystal's structure and ground state.", "In our tests on compounds of Rh, Ir, Pd, Pt or Au with oxygen or a halogen, the gap in r²SCAN was typically 30 to 50% narrower than HSE06's, which may itself be too wide."], "caution": "Some of these results are doubtful; see the notes after them.", "structure": {"cell": {"a": 3.116, "c": 15.318}, "sites": [["Na", "3a", 0, 0, 0], ["Rh", "3b", 0, 0, 0.5], ["O", "6c", 0, 0, 0.2337]], "relaxed_in": "r²SCAN", "starting_structure": "a measured one from the Crystallography Open Database"}, "values": {"electron_mass_mₑ": 0.97, "electron_masses_by_direction_mₑ": {"in the ab plane": 0.87, "along c": 1.2}, "electron_density_of_states_mass_mₑ": 3.3, "effective_density_of_conduction_states_at_300_K_per_cm3": 1.5e+20, "conduction_bottom_at": "near k = (0.29, 0, 1)", "distance_to_the_next_conduction_band_eV": 0.95, "hole_mass_mₑ": 6.6, "hole_masses_by_direction_mₑ": {"in the ab plane": 5.0, "along c": 17}, "hole_density_of_states_mass_mₑ": 17, "effective_density_of_valence_states_at_300_K_per_cm3": 1.8e+21, "valence_top_at": "near k = (0.16, 0, 1.11)", "distance_to_the_next_valence_band_eV": 0.66}, "ground_state": {"method": "r²SCAN", "program": "dft", "energy_above_hull_meV_per_atom": 0, "magnetic_order": "none"}, "notes_on_the_results": {"notes": ["The gap of these bands, 1.72 eV, is well under HSE06's with spin–orbit coupling, 3.22, but HSE06 can overstate the gaps of such compounds, so either may be the nearer."], "on_the_method": {"known_error": "We have no test on bands as narrow as its holes', whose masses depend strongly on the functional, and whose real carriers often hop as small polarons."}}, "run_times": {"this_property": ["r²SCAN single point with band energies, 6 runs (4 atoms, 256 k-points): from 3 s (bands at 256 k-points) to 7 s (bands at 294 k-points) on 4 vCPUs, summing to 26 s.", "BoltzTraP2, band interpolation and Boltzmann transport (4 atoms, 3 bands, 642 irreducible k-points): 13 s on 4 vCPUs (AMD EPYC).", "Together these used 2.6 vCPU-minutes."]}}